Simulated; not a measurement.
{"formula": "Sr2NiIrAl4", "space_group": "Amm2", "property": "Mössbauer parameters", "of": {"nucleus": "193Ir"}, "method": {"name": "r²SCAN", "program": "dft", "known_error": "These runs use's own PAW data, which differ from the ground state's."}, "notes": ["Spin–orbit coupling is left out, which can move the gradients at and beside Ir. In our tests it moved some heavy elements' by next to nothing, and Bi's in Bi₂Se₃ by over half."], "values": {"sites": {"Ir": {"isomer_shift_mm_per_s": 1.16, "quadrupole_splitting_mm_per_s": 3.52, "Vzz_1e21_V_per_m2": 22.5, "asymmetry": 0.3, "Vzz_axis": "along c"}}}, "structure": {"cell": {"a": 7.237, "b": 4.162, "c": 11.439}, "sites": [["Sr", "2a", 0, 0, 0], ["Sr", "2b", 0.5, 0, 0.0922], ["Ni", "2a", 0, 0, 0.2645], ["Ir", "2b", 0.5, 0, 0.8244], ["Al", "4c", 0.182, 0, 0.7299], ["Al", "4c", 0.3068, 0, 0.3573]], "relaxed_in": "r²SCAN", "starting_structure": "a calculated one from the Open Quantum Materials Database"}, "ground_state": {"method": "r²SCAN", "program": "dft", "energy_above_hull_meV_per_atom": null, "magnetic_order": "none"}, "notes_on_the_results": {"notes": ["The parameters are for atoms at rest. Velocities are for the γ ray of 73 keV. The splitting has the sign of eQVzz, for the ground level's tabulated quadrupole moment Q of +751 mb (Stone, IAEA, INDC(NDS)-0833, 2021).", "By Löwdin's projections in the DFT code, Ir's d orbitals hold 8.27 electrons, and dxy + dx²−y² − (dxz + dyz)/2 − dz² is −0.11, with z along the axis of Vzz. These counts move charge from anions to cations, so they compare only between sites with like neighbours, and to about 0.03 electron. A positive imbalance makes Vzz more positive, but uneven p orbitals, which aren't counted, often outweigh it.", "The isomer shift is against Ir metal, from the density at the nucleus by a straight line that is fitted to the measured shifts of 7 sites. So few sites make the known error itself unsure, and five of them are complex ions, which we calculated in salts of our own choice.", "The remaining notes are on the crystal's structure and ground state.", "We don't give the energy above the hull, which is in doubt."]}, "run_times": {"this_property": ["r²SCAN single point with electric field gradients (8 atoms, 2,400 k-points): 5.0 min on 4 vCPUs (Intel Xeon).", "r²SCAN single point with electric field gradients on a coarser k-mesh as a check (8 atoms, 1,080 k-points): 62 s on 4 vCPUs (Intel Xeon).", "r²SCAN single point (8 atoms, 540 k-points): 29 s on 4 vCPUs (AMD EPYC).", "Together these used 26 vCPU-minutes."]}}